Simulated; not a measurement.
{"formula": "Cs2CuCl4", "space_group": "Pnma", "property": "the elastic constants, and the bulk, shear and Young's moduli", "method": {"name": "small strains, starting from the crystal as relaxed in optB88-vdW", "program": "VASP 6.6.1", "run_in": "optB88-vdW", "as_run": ["VASP strained the relaxed crystal, in optB88-vdW."], "in_general": "The cell is strained slightly along each independent direction, its atoms are relaxed, and the elastic constants are read from the stresses, in the ground state's own method and magnetic order. The moduli are Hill's means for a dense polycrystal at 0 K. They say how a perfect crystal gives at first, and nothing of when it yields or breaks. Our DFT code, VASP or ABINIT gives the forces and stresses, and our own scripts fit the constants to them. Outside our DFT code they also relax the atoms, and they correct VASP's stress for its cutoff."}, "notes": ["VASP strained the relaxed crystal, in optB88-vdW."], "caution": "Some of these results are doubtful; see the notes after them.", "structure": {"cell": {"a": 9.721, "b": 7.52, "c": 12.242}, "sites": [["Cs", "4c", 0.01, 0.25, 0.1691], ["Cs", "4c", 0.1317, 0.25, 0.6056], ["Cu", "4c", 0.2298, 0.25, 0.9187], ["Cl", "4c", 0.0005, 0.25, 0.878], ["Cl", "4c", 0.3502, 0.25, 0.0777], ["Cl", "8d", 0.2077, 0.019, 0.3574]], "relaxed_in": "optB88-vdW", "starting_structure": "a measured one from the Crystallography Open Database"}, "values": {"bulk_modulus_in_GPa": 16, "shear_modulus_in_GPa": 5, "Young's_modulus_in_GPa": 14}, "notes_on_the_results": {"notes": ["Elastic constants in GPa (atoms relaxed under strains of about 1%, x along a and y in the plane of a and b): C₁₁ = 29.0, C₁₂ = 7.4, C₁₃ = 13.0, C₂₂ = 28.3, C₂₃ = 10.1, C₃₃ = 28.7, C₄₄ = 1.9, C₅₅ = 6.7, C₆₆ = 4.2.", "A polycrystal, by Hill's mean: bulk modulus 16.3 GPa, shear modulus 5.4 GPa, Young's modulus 14.5 GPa, Poisson's ratio 0.35. The crystal is so anisotropic that the mean is only a rough guide, since Reuss's and Voigt's bounds put the shear modulus between 4.4 and 6.3 GPa."]}, "run_times": {"this_calculation": ["The learned potential PET-OMat, finite-difference Hessian to precondition DFT's relaxation, 7 runs (28 atoms): 12 to 21 s each on 4 vCPUs (Intel Xeon), summing to 1.7 min.", "VASP, optB88-vdW relaxation in a fixed cell for the elastic constants, 7 runs (28 atoms, 240 k-points, spin-polarised): from 57 min (2 steps) to 2.7 h (4 steps) on 32 vCPUs, summing to 15 h.", "VASP, optB88-vdW single point for the elastic constants (28 atoms, 240 k-points, spin-polarised): 38 min on 32 vCPUs (Intel Xeon).", "Together these used 494 vCPU-hours."]}}